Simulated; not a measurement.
{"formula": "Rb2PuZrSe4", "space_group": "P2/m", "property": "electric field gradients and quadrupole couplings", "method": {"name": "r²SCAN+rVV10", "program": "dft", "known_error": "In our tests on 74 crystals, none a known magnet or with a U, 83 quadrupole couplings lay typically 10% from the measured ones, but small ones can be far off, and in four salts with nearly degenerate d orbitals Fe's Mössbauer splittings were mostly 1.6 to 3 times too large."}, "notes": ["The gradients are for atoms at rest. Vzz is the tensor's principal value of largest size. A coupling is the size of eQVzz/h, for the isotope's tabulated quadrupole moment Q (Stone, IAEA, INDC(NDS)-0833, 2021). A site's number counts its element's sites in the structure's order.", "Spin–orbit coupling is left out, which can move the gradients at and beside Pu. In our tests it moved some heavy elements' by next to nothing, and Bi's in Bi₂Se₃ by over half.", "The gradients are those of the magnetic state, whose order, uneven filling of the orbitals or slight distortion can give a site a gradient or an asymmetry that the structure's symmetry forbids. Where it makes a site's atoms differ, the largest is given. An NQR line leaves out the hyperfine field of that order, which would split it.", "The remaining notes are on the crystal's structure and ground state.", "A partly filled 5f shell has several states in r²SCAN, and a calculation can end in one that is up to 0.1 eV per atom above the lowest, with another gap and another ranking of the magnetic orders. In our tests, r²SCAN's volumes for metals with moments on plutonium ran from 6% too small to 10% too large.", "The ground state's moments on plutonium are the spins alone, without the orbital moments that spin–orbit coupling brings. The real moments on plutonium, and their order, may be quite different, and in many such metals they vanish.", "DFT can miss strong correlation in the 5f bands of plutonium, so the real states at the Fermi level may be quite different.", "r²SCAN+rVV10 can give a metal moments that are too large, or that the real one lacks, and can choose the wrong order."], "caution": "Some of these results are doubtful; see the notes after them.", "values": {"sites": {"Rb1": {"Vzz_1e21_V_per_m2": -5.2, "asymmetry": 0.27, "Vzz_axis": "at 44° to its shortest bond (to Se)", "isotope": "87Rb", "quadrupole_coupling_size_MHz": 16.8, "highest_NQR_line_MHz": 8.49}, "Rb2": {"Vzz_1e21_V_per_m2": -6.57, "asymmetry": 0.16, "Vzz_axis": "at 44° to its shortest bond (to Se)", "isotope": "87Rb", "quadrupole_coupling_size_MHz": 21.2, "highest_NQR_line_MHz": 10.7}, "Pu": {"Vzz_1e21_V_per_m2": null}, "Zr": {"Vzz_1e21_V_per_m2": -2.34, "asymmetry": 0.48, "isotope": "91Zr", "quadrupole_coupling_size_MHz": 9.97, "highest_NQR_line_MHz": 2.87}, "Se1": {"Vzz_1e21_V_per_m2": 5.42, "asymmetry": 0.28}, "Se2": {"Vzz_1e21_V_per_m2": -6.0, "asymmetry": 0.48}}}, "structure": {"cell": {"a": 7.212, "b": 4.107, "c": 8.245, "beta": 106.59}, "sites": [["Rb", "1a", 0, 0, 0], ["Rb", "1e", 0.5, 0.5, 0], ["Pu", "1f", 0, 0.5, 0.5], ["Zr", "1g", 0.5, 0, 0.5], ["Se", "2m", 0.2516, 0, 0.6994], ["Se", "2n", 0.2852, 0.5, 0.3063]], "relaxed_in": "r²SCAN+rVV10", "starting_structure": "a calculated one from the Alexandria database"}, "ground_state": {"method": "r²SCAN+rVV10", "program": "dft", "energy_above_hull_meV_per_atom": 28, "magnetic_order": "antiferromagnetic", "kind_of_order_is_decided_in_this_method": false}, "notes_on_the_results": {"notes": ["In 10²¹ V/m², Vzz comes out as +12.5 (asymmetry 0.83) at Pu. That isn't given as a value, since the f shell may be partly filled, and this calculation can't be relied on for which of its orbitals are filled.", "At Zr, Se1 and Se2, a coarser mesh of k-points may change the gradient by up to a quarter, or by 0.04 × 10²¹ V/m² where it is small.", "Where the asymmetry is near 1, Vzz's sign and axis say little.", "The remaining notes are on the crystal's structure and ground state.", "The magnetic order is undecided, since the lowest states are too close to rank with confidence."]}, "run_times": {"this_property": ["r²SCAN+rVV10 single point with electric field gradients, 2 runs (16 atoms, spin-polarised): 13 min (192 k-points) and 23 min (420 k-points) on 32 vCPUs (Intel Xeon).", "r²SCAN+rVV10 single point with electric field gradients, with its SCF unconverged (16 atoms, 192 k-points, spin-polarised): 10 min on 16 vCPUs (Intel Xeon).", "Together these used 22 vCPU-hours."]}}